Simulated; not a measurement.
{"formula": "Y5As3", "space_group": "P6_3/mcm", "property": "a calculation that gave no result", "of": {"calculation": "magnetocrystalline anisotropy", "settings": {"functional": "r2SCAN", "self-consistent": false}}, "method": {"name": "magnetocrystalline anisotropy, for the crystal as relaxed in r²SCAN", "program": "dft"}, "caution": "The crystal's structure or ground state is in some doubt; see the notes after the results.", "structure": {"cell": {"a": 8.51, "c": 6.111}, "sites": [["Y", "4d", "1/3", "2/3", 0], ["Y", "6g", 0.2512, 0, 0.25], ["As", "6g", 0.6152, 0, 0.25]], "relaxed_in": "r²SCAN", "starting_structure": "a calculated one from the Open Quantum Materials Database"}, "ground_state": {"method": "r²SCAN", "program": "dft", "energy_above_hull_meV_per_atom": 105, "magnetic_order": "antiferromagnetic", "kind_of_order_is_decided_in_this_method": false}, "notes_on_the_results": {"notes": ["The anisotropy is not settled, since the spins' response to spin–orbit coupling could not be solved.", "The remaining notes are on the crystal's structure and ground state.", "Another structure of this formula, one built by analogy with a form of Y₅Sb₃, in space group Pnma, lies 6 meV per atom below the crystal.", "The magnetic order is undecided, since the lowest states are too close to rank with confidence. DFT often gives a metal weak moments that the real one lacks, so this one's may not be real."]}, "run_times": {"this_calculation": ["r²SCAN single point with force-theorem magnetic anisotropy, stopped by an error (16 atoms, 150 k-points, spin-polarised): 2.7 min on 16 vCPUs (Intel Xeon)."]}}